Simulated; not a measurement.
{"material": "amorphous Al₁O₀.₆N₀.₆ on monolayer MoS₂", "family": "amorphous insulators on monolayer channels", "design": {"channel": "MoS2", "host": "Al", "guest": "Al", "share": 0.1, "nitrogen": 0.5}, "what": "one periodic stack of amorphous Al₁O₀.₆N₀.₆ and monolayer MoS₂, with two interfaces", "formula": "Al69Mo12H8N43O43S24", "method": "A stack is periodic, with one perfect trigonal prismatic sheet of 12 formula units between the two faces of a film of the insulator. The film was melted and quenched alone by the learned potential PET-MAD, with every mass set to 25 u, and four hydrogens on each face, which extra anions balance (two H₂O in an oxide). Restraints kept it within 21 Å, the anions apart, and each hydrogen on an anion near its face. That potential, with D3's dispersion, laid the sheet on the film and set the stack's height. Then r²SCAN+rVV10 relaxed its atoms for up to about eight steps at Γ, and r²SCAN at one other k-point lined up the sheet and the film's middle by the potentials at their atoms. The insulator's edges are medians over 6 cells of the glass alone, which PET-MAD quenched and r²SCAN relaxed. They are from PBE0 with 1/ε∞ of exact exchange, in one snapshot of PET-MAD's zero-point and 300 K vibrations. The sheet is cut from the 2H crystal, as r²SCAN+rVV10 relaxes that. Its edges are the free sheet's in HSE06, each moved as spin–orbit coupling moves r²SCAN's. The code is our DFT code, but for the crystal, the spin–orbit shifts and the glass's ε∞, which are VASP's.", "check_against_measurements": {"summary": "This method failed its check, against 20 barriers for holes by photoemission on MoS₂ and WS₂ of one or more layers. A change of insulator was 1.31 eV off (root mean square), where 0.5 was allowed and predicting no change gives 1.28. The values were 1.0 eV off, and the worst, one each of TiO₂ and ZnO, 2.5 eV. Three changes of channel on silica were 0.95 eV off, against 0.57. Six conduction edges by internal photoemission were from 0.4 eV too low to 1.4 eV too high. These figures are from before hydrogen was tethered to the anions in the melt. The channel's gap, which the barrier for electrons subtracts, is unchecked, as are the density, the permittivity and the bonds.", "properties": {}}, "caveats": ["The barriers rest on the dipoles of the film's faces, which the potential and the assumed amount of hydrogen set, and the standard errors leave that out. The potential feels no long-range field, and nothing keeps a film unpolarised. So a stack's barriers are for the film's middle, between faces whose own can differ by 2 eV. An insulator that is grown on a sheet may meet it quite differently, and its screening of the sheet's gap isn't included.", "A stack has a gap if r²SCAN gives it over 0.3 eV at its one k-point. The others are averaged in, and the mean is unsound if they are the majority.", "By our own rule, a cell is partly crystallised if its cations' strongest Bragg peak is over half a perfect crystal's. Glassy ones have 0.15 to 0.4 of it, and some lie between.", "The hybrid's gaps of these glasses can miss those of real films by about 2 eV either way. Silica's is 9.9 eV against a measured 8.9 (Afanas'ev and Stesmans, 2000).", "The quick quench leaves defects in some films, such as molecules of water, or silicon with under four anions."], "against_photoemission": "This very pair wasn't compared. In the check's Al₂O₃ on monolayer MoS₂, the insulator's conduction edge over the channel's valence edge is 0.31 eV above one group's measured value, and the barrier for holes is 0.61 eV below one group's measured value. In the check's Al₂O₃ on multilayer MoS₂, the barrier for holes is within 0.1 eV of the median of 2 series of measurements (whose values span 0.0 eV). Nitrogen moves the valence edge, and this design may miss by another amount.", "this_stack": {"electron_barrier_ev": 0.983, "hole_barrier_ev": 1.627, "r2scan_gap_at_one_k_point_ev": 1.379}, "mean_of_all_stacks": {"electron_barrier_ev": 1.846, "hole_barrier_ev": 0.762, "percent_with_a_gap": 87.5}, "partly_crystallised": false, "strongest_bragg_peak_of_the_cations": 0.18, "closest_pair_across_without_hydrogen": {"atoms": "S–N", "angstrom": 2.89}, "hydrogens_on_no_anion": 0, "oxygens_with_two_or_more_hydrogens": 0, "quench_ps": 14.7, "structure_from_learned_potential": {"lattice_angstrom": [[11.0, 0.0, 0.0], [-5.5, 9.526, 0.0], [0.0, 0.0, 26.246]], "sites_fractional": [["Mo", 0.1511, 0.6658, 0.0451], ["S", 0.8183, 0.3343, 0.986], ["S", 0.8178, 0.3307, 0.1048], ["Mo", 0.3179, 0.9997, 0.0448], ["S", 0.9825, 0.6647, 0.9871], ["S", 0.9862, 0.6679, 0.1051], ["Mo", 0.1528, 0.1683, 0.0447], ["S", 0.8161, 0.8311, 0.9863], ["S", 0.8176, 0.8336, 0.1045], ["Mo", 0.3183, 0.4988, 0.045], ["S", 0.9854, 0.1661, 0.9853], ["S", 0.9833, 0.1649, 0.1038], ["Mo", 0.4826, 0.831, 0.044], ["S", 0.1517, 0.4986, 0.9856], ["S", 0.1515, 0.4996, 0.1041], ["Mo", 0.4845, 0.3332, 0.0455], ["S", 0.1531, 0.0025, 0.9866], ["S", 0.1515, 0.0021, 0.1032], ["Mo", 0.6508, 0.665, 0.0457], ["S", 0.3198, 0.3339, 0.9855], ["S", 0.3181, 0.3337, 0.1047], ["Mo", 0.8169, 0.9984, 0.0445], ["S", 0.4842, 0.6642, 0.9858], ["S", 0.4836, 0.6667, 0.1042], ["Mo", 0.6501, 0.1652, 0.0447], ["S", 0.3156, 0.832, 0.985], ["S", 0.3182, 0.8328, 0.1039], ["Mo", 0.8183, 0.4994, 0.0467], ["S", 0.4838, 0.1673, 0.9854], ["S", 0.4843, 0.1657, 0.1042], ["Mo", 0.9846, 0.8336, 0.0453], ["S", 0.6534, 0.498, 0.988], ["S", 0.6507, 0.4995, 0.1055], ["Mo", 0.9849, 0.3324, 0.0449], ["S", 0.6503, 0.9991, 0.985], ["S", 0.6481, 0.9962, 0.1028], ["O", 0.9787, 0.9758, 0.5709], ["Al", 0.5103, 0.6793, 0.5649], ["N", 0.475, 0.2305, 0.4867], ["O", 0.7248, 0.1678, 0.4408], ["Al", 0.0715, 0.0174, 0.8557], ["Al", 0.185, 0.0142, 0.2781], ["N", 0.4345, 0.0152, 0.7802], ["Al", 0.8487, 0.4007, 0.7017], ["O", 0.1946, 0.7305, 0.54], ["Al", 0.3071, 0.4872, 0.345], ["N", 0.7001, 0.7908, 0.55], ["Al", 0.0229, 0.0227, 0.7444], ["O", 0.2562, 0.3713, 0.6264], ["O", 0.4216, 0.968, 0.5534], ["O", 0.9607, 0.699, 0.389], ["Al", 0.6067, 0.1784, 0.7891], ["O", 0.885, 0.1281, 0.6164], ["O", 0.2368, 0.8556, 0.7145], ["O", 0.2134, 0.9976, 0.5314], ["N", 0.1272, 0.7372, 0.8087], ["O", 0.4588, 0.878, 0.3649], ["N", 0.9232, 0.1224, 0.7479], ["Al", 0.9609, 0.1653, 0.6773], ["Al", 0.8734, 0.5142, 0.4054], ["N", 0.8079, 0.3376, 0.5302], ["Al", 0.7663, 0.7001, 0.504], ["O", 0.407, 0.3247, 0.6947], ["O", 0.74, 0.1008, 0.2058], ["N", 0.0354, 0.8593, 0.8908], ["Al", 0.9641, 0.6033, 0.773], ["Al", 0.2684, 0.2193, 0.6514], ["Al", 0.0609, 0.7448, 0.4484], ["O", 0.1889, 0.1772, 0.2512], ["O", 0.4622, 0.1096, 0.3913], ["N", 0.4699, 0.3898, 0.8048], ["O", 0.197, 0.2845, 0.3474], ["Al", 0.8705, 0.0094, 0.3194], ["Al", 0.5232, 0.677, 0.7415], ["N", 0.4821, 0.0296, 0.6504], ["Al", 0.412, 0.5863, 0.4604], ["Al", 0.7247, 0.6848, 0.5997], ["N", 0.6884, 0.3111, 0.8464], ["Al", 0.4609, 0.0288, 0.327], ["O", 0.5423, 0.5777, 0.6112], ["Al", 0.9801, 0.7808, 0.3269], ["O", 0.6072, 0.5962, 0.4665], ["N", 0.0127, 0.5524, 0.4548], ["Al", 0.3436, 0.1888, 0.5389], ["N", 0.4533, 0.8985, 0.2683], ["N", 0.0869, 0.0893, 0.6755], ["Al", 0.4981, 0.7933, 0.3152], ["Al", 0.8154, 0.6917, 0.7065], ["Al", 0.8492, 0.0886, 0.8129], ["N", 0.9282, 0.4185, 0.7741], ["Al", 0.1218, 0.2794, 0.2817], ["N", 0.8044, 0.6653, 0.2991], ["N", 0.3884, 0.1938, 0.6083], ["Al", 0.3265, 0.0034, 0.6053], ["O", 0.9348, 0.4174, 0.3657], ["N", 0.0136, 0.3545, 0.6871], ["N", 0.4938, 0.8314, 0.7248], ["O", 0.8982, 0.0458, 0.494], ["Al", 0.4662, 0.4961, 0.6684], ["Al", 0.2356, 0.9185, 0.7807], ["N", 0.3628, 0.5634, 0.6981], ["N", 0.9349, 0.6147, 0.7038], ["Al", 0.8095, 0.4652, 0.5776], ["N", 0.047, 0.3152, 0.4514], ["Al", 0.9005, 0.2339, 0.2252], ["Al", 0.1017, 0.4933, 0.2416], ["Al", 0.5199, 0.8856, 0.7985], ["N", 0.1643, 0.0411, 0.7884], ["O", 0.6736, 0.1864, 0.3291], ["O", 0.6959, 0.0552, 0.5612], ["O", 0.8798, 0.9552, 0.8375], ["Al", 0.6341, 0.9699, 0.246], ["N", 0.6407, 0.294, 0.7272], ["Al", 0.8591, 0.2968, 0.3139], ["Al", 0.4285, 0.9554, 0.7148], ["N", 0.2163, 0.9459, 0.2138], ["O", 0.8794, 0.8389, 0.7481], ["Al", 0.6448, 0.4635, 0.8445], ["O", 0.9755, 0.6145, 0.5897], ["Al", 0.5365, 0.4086, 0.4507], ["Al", 0.1215, 0.5923, 0.583], ["N", 0.7576, 0.334, 0.6319], ["N", 0.584, 0.7341, 0.8069], ["Al", 0.0254, 0.3233, 0.7571], ["Al", 0.1901, 0.4624, 0.6677], ["Al", 0.0611, 0.0183, 0.5051], ["O", 0.3512, 0.0813, 0.3024], ["Al", 0.0778, 0.8032, 0.5537], ["Al", 0.988, 0.4098, 0.5011], ["N", 0.1394, 0.8709, 0.6212], ["Al", 0.3397, 0.8454, 0.5042], ["Al", 0.6435, 0.2212, 0.3914], ["N", 0.2094, 0.238, 0.5256], ["O", 0.1882, 0.6592, 0.2202], ["Al", 0.3459, 0.7727, 0.4125], ["Al", 0.2584, 0.8199, 0.2494], ["O", 0.9479, 0.2572, 0.849], ["N", 0.9656, 0.796, 0.4962], ["Al", 0.0865, 0.4692, 0.4108], ["Al", 0.2765, 0.2412, 0.8086], ["Al", 0.2077, 0.6474, 0.8471], ["O", 0.8494, 0.7825, 0.6461], ["Al", 0.8799, 0.1409, 0.4424], ["Al", 0.988, 0.6967, 0.8607], ["N", 0.076, 0.4207, 0.5631], ["Al", 0.1439, 0.338, 0.8554], ["N", 0.5792, 0.5441, 0.8891], ["O", 0.1378, 0.8116, 0.2981], ["Al", 0.7792, 0.7757, 0.8098], ["N", 0.024, 0.9714, 0.3219], ["O", 0.9076, 0.0686, 0.3861], ["N", 0.6229, 0.5833, 0.7133], ["Al", 0.2199, 0.384, 0.5591], ["Al", 0.6666, 0.2668, 0.484], ["Al", 0.5429, 0.9668, 0.5961], ["N", 0.1815, 0.2016, 0.8715], ["O", 0.6762, 0.0573, 0.8091], ["Al", 0.5478, 0.3975, 0.7421], ["O", 0.1857, 0.4653, 0.2951], ["Al", 0.0926, 0.1042, 0.3743], ["N", 0.2603, 0.8671, 0.4442], ["O", 0.0089, 0.5429, 0.8756], ["N", 0.6943, 0.8807, 0.2932], ["O", 0.0824, 0.3346, 0.2124], ["O", 0.432, 0.7669, 0.473], ["N", 0.9269, 0.1816, 0.2914], ["Al", 0.8231, 0.9899, 0.557], ["Al", 0.5709, 0.2273, 0.6572], ["O", 0.9093, 0.3938, 0.255], ["O", 0.3684, 0.5473, 0.5297], ["N", 0.8217, 0.6204, 0.8175], ["Al", 0.6605, 0.6954, 0.3011], ["N", 0.2795, 0.5794, 0.4018], ["Al", 0.1057, 0.7376, 0.6714], ["Al", 0.3929, 0.7269, 0.6697], ["N", 0.17, 0.0975, 0.4354], ["N", 0.6888, 0.3923, 0.4234], ["Al", 0.8864, 0.3822, 0.8429], ["O", 0.3911, 0.8117, 0.853], ["O", 0.4725, 0.7831, 0.6077], ["N", 0.2738, 0.5275, 0.8576], ["O", 0.3734, 0.4103, 0.4383], ["O", 0.2033, 0.6424, 0.6465], ["N", 0.4809, 0.6179, 0.3215], ["Al", 0.2001, 0.2739, 0.4583], ["O", 0.738, 0.5683, 0.556], ["Al", 0.4566, 0.5564, 0.8447], ["Al", 0.0188, 0.9403, 0.6309], ["O", 0.1768, 0.3282, 0.7839], ["Al", 0.3287, 0.0685, 0.4382], ["Al", 0.8217, 0.2358, 0.5877], ["H", 0.2915, 0.0228, 0.1919], ["H", 0.7858, 0.5695, 0.2872], ["H", 0.202, 0.1932, 0.215], ["H", 0.1334, 0.8894, 0.1904], ["H", 0.6441, 0.2527, 0.8786], ["H", 0.976, 0.8517, 0.9214], ["H", 0.4336, 0.7882, 0.8808], ["H", 0.6399, 0.6247, 0.9126]]}, "structure_after_r2scan": {"lattice_angstrom": [[11.0, 0.0, 0.0], [-5.5, 9.526, 0.0], [0.0, 0.0, 26.246]], "sites_fractional": [["Mo", 0.1388, 0.663, 0.0472], ["S", 0.8056, 0.3306, 0.9887], ["S", 0.8058, 0.3272, 0.1081], ["Mo", 0.3059, 0.9967, 0.0471], ["S", 0.9695, 0.661, 0.989], ["S", 0.9748, 0.6653, 0.1079], ["Mo", 0.1397, 0.1657, 0.0475], ["S", 0.8042, 0.8281, 0.988], ["S", 0.8053, 0.8303, 0.107], ["Mo", 0.3058, 0.4962, 0.0474], ["S", 0.9725, 0.1638, 0.9874], ["S", 0.9703, 0.1614, 0.1067], ["Mo", 0.471, 0.8284, 0.046], ["S", 0.1387, 0.4954, 0.9879], ["S", 0.1392, 0.4973, 0.1065], ["Mo", 0.472, 0.3294, 0.0485], ["S", 0.1406, 0.0001, 0.9887], ["S", 0.1388, 0.9987, 0.1058], ["Mo", 0.6385, 0.6618, 0.048], ["S", 0.3077, 0.3308, 0.9877], ["S", 0.3051, 0.3305, 0.1077], ["Mo", 0.8046, 0.9957, 0.0468], ["S", 0.4725, 0.661, 0.9873], ["S", 0.4718, 0.6639, 0.1068], ["Mo", 0.6387, 0.1622, 0.0477], ["S", 0.3035, 0.8291, 0.9867], ["S", 0.3064, 0.8295, 0.1061], ["Mo", 0.8062, 0.4957, 0.0498], ["S", 0.4732, 0.1644, 0.988], ["S", 0.4718, 0.1613, 0.1074], ["Mo", 0.9723, 0.8303, 0.0476], ["S", 0.6408, 0.4938, 0.9904], ["S", 0.6382, 0.4962, 0.1086], ["Mo", 0.9722, 0.3294, 0.0477], ["S", 0.6387, 0.997, 0.9869], ["S", 0.6357, 0.9922, 0.1055], ["O", 0.9808, 0.9762, 0.5705], ["Al", 0.5121, 0.6802, 0.564], ["N", 0.4797, 0.2327, 0.4864], ["O", 0.7303, 0.1694, 0.44], ["Al", 0.0725, 0.0171, 0.8554], ["Al", 0.1921, 0.0172, 0.2784], ["N", 0.4349, 0.0151, 0.78], ["Al", 0.8488, 0.3998, 0.7013], ["O", 0.1968, 0.7321, 0.5394], ["Al", 0.313, 0.4881, 0.345], ["N", 0.7023, 0.7912, 0.5496], ["Al", 0.0228, 0.0221, 0.744], ["O", 0.2592, 0.3737, 0.626], ["O", 0.425, 0.9694, 0.5524], ["O", 0.9655, 0.7006, 0.3883], ["Al", 0.6065, 0.1786, 0.7888], ["O", 0.8859, 0.1283, 0.6161], ["O", 0.2383, 0.8539, 0.7142], ["O", 0.2172, 0.9991, 0.5324], ["N", 0.1273, 0.736, 0.8082], ["O", 0.4639, 0.8777, 0.3648], ["N", 0.9233, 0.1218, 0.747], ["Al", 0.9632, 0.1662, 0.6767], ["Al", 0.8777, 0.5156, 0.4045], ["N", 0.8119, 0.3387, 0.5296], ["Al", 0.7696, 0.702, 0.5035], ["O", 0.4055, 0.3255, 0.6947], ["O", 0.7453, 0.1029, 0.2058], ["N", 0.0346, 0.8579, 0.8906], ["Al", 0.9637, 0.6029, 0.7725], ["Al", 0.2698, 0.2202, 0.6509], ["Al", 0.0648, 0.7461, 0.448], ["O", 0.1948, 0.1799, 0.2511], ["O", 0.4681, 0.1095, 0.3913], ["N", 0.4699, 0.3898, 0.8043], ["O", 0.2017, 0.2849, 0.3471], ["Al", 0.8758, 0.0107, 0.3189], ["Al", 0.5254, 0.6794, 0.7403], ["N", 0.4818, 0.0281, 0.6494], ["Al", 0.4163, 0.5868, 0.4595], ["Al", 0.7253, 0.6843, 0.5994], ["N", 0.6886, 0.3113, 0.8461], ["Al", 0.4659, 0.029, 0.3269], ["O", 0.5432, 0.5784, 0.6106], ["Al", 0.9853, 0.782, 0.3261], ["O", 0.611, 0.5983, 0.4657], ["N", 0.0169, 0.5532, 0.4538], ["Al", 0.3477, 0.1911, 0.5386], ["N", 0.4591, 0.9009, 0.2685], ["N", 0.0887, 0.0901, 0.6751], ["Al", 0.5031, 0.7937, 0.315], ["Al", 0.8155, 0.6913, 0.7059], ["Al", 0.8493, 0.088, 0.8121], ["N", 0.9279, 0.4183, 0.7733], ["Al", 0.1269, 0.2812, 0.2815], ["N", 0.8107, 0.6677, 0.2974], ["N", 0.3924, 0.1953, 0.6083], ["Al", 0.3266, 0.0033, 0.6036], ["O", 0.9387, 0.4184, 0.3648], ["N", 0.0152, 0.3551, 0.6868], ["N", 0.4982, 0.8348, 0.724], ["O", 0.902, 0.0472, 0.4936], ["Al", 0.4649, 0.4963, 0.6676], ["Al", 0.2361, 0.9179, 0.7804], ["N", 0.3645, 0.5668, 0.6977], ["N", 0.9348, 0.614, 0.703], ["Al", 0.8121, 0.4656, 0.5772], ["N", 0.0512, 0.316, 0.4507], ["Al", 0.9064, 0.2361, 0.2246], ["Al", 0.1076, 0.4953, 0.2414], ["Al", 0.5211, 0.8863, 0.7972], ["N", 0.1646, 0.0408, 0.7878], ["O", 0.6783, 0.1869, 0.3282], ["O", 0.6976, 0.0554, 0.5602], ["O", 0.8801, 0.9546, 0.8367], ["Al", 0.6399, 0.9733, 0.2465], ["N", 0.6395, 0.2928, 0.7262], ["Al", 0.8635, 0.2982, 0.313], ["Al", 0.4302, 0.9569, 0.7144], ["N", 0.2245, 0.9498, 0.2141], ["O", 0.8804, 0.8379, 0.7477], ["Al", 0.6448, 0.4633, 0.844], ["O", 0.9777, 0.6148, 0.589], ["Al", 0.5414, 0.4104, 0.4499], ["Al", 0.1238, 0.5931, 0.5821], ["N", 0.7584, 0.3338, 0.6313], ["N", 0.5849, 0.7346, 0.8059], ["Al", 0.025, 0.3223, 0.7568], ["Al", 0.192, 0.4644, 0.6674], ["Al", 0.066, 0.0213, 0.5055], ["O", 0.3578, 0.0849, 0.3029], ["Al", 0.0786, 0.8029, 0.5537], ["Al", 0.9918, 0.4105, 0.5003], ["N", 0.1406, 0.8712, 0.6211], ["Al", 0.3425, 0.8459, 0.5038], ["Al", 0.6488, 0.2225, 0.3906], ["N", 0.2113, 0.2371, 0.5253], ["O", 0.1943, 0.6614, 0.22], ["Al", 0.3504, 0.7734, 0.4124], ["Al", 0.2648, 0.8219, 0.2494], ["O", 0.949, 0.2575, 0.8475], ["N", 0.969, 0.7971, 0.4959], ["Al", 0.0909, 0.4699, 0.41], ["Al", 0.2766, 0.2403, 0.8077], ["Al", 0.2076, 0.6464, 0.8465], ["O", 0.85, 0.7831, 0.6456], ["Al", 0.8841, 0.1413, 0.4418], ["Al", 0.9877, 0.6956, 0.8603], ["N", 0.0803, 0.4225, 0.5621], ["Al", 0.1449, 0.3376, 0.8545], ["N", 0.5806, 0.5462, 0.888], ["O", 0.1447, 0.8138, 0.2983], ["Al", 0.7797, 0.775, 0.8095], ["N", 0.0301, 0.9733, 0.3211], ["O", 0.9122, 0.067, 0.386], ["N", 0.6228, 0.5828, 0.7125], ["Al", 0.223, 0.3848, 0.5583], ["Al", 0.6705, 0.2676, 0.4833], ["Al", 0.5446, 0.9668, 0.5954], ["N", 0.1821, 0.2013, 0.8704], ["O", 0.6769, 0.0579, 0.8083], ["Al", 0.547, 0.3969, 0.7413], ["O", 0.1903, 0.4668, 0.2954], ["Al", 0.0978, 0.1044, 0.3741], ["N", 0.2641, 0.8679, 0.4436], ["O", 0.0089, 0.5426, 0.8749], ["N", 0.6988, 0.8813, 0.2927], ["O", 0.0884, 0.3368, 0.2123], ["O", 0.436, 0.7676, 0.4728], ["N", 0.9315, 0.1828, 0.2908], ["Al", 0.8249, 0.9894, 0.5562], ["Al", 0.57, 0.2266, 0.6557], ["O", 0.9149, 0.3951, 0.2543], ["O", 0.3718, 0.5466, 0.5286], ["N", 0.8219, 0.62, 0.8169], ["Al", 0.6653, 0.6953, 0.3006], ["N", 0.2843, 0.5804, 0.402], ["Al", 0.1063, 0.7369, 0.6709], ["Al", 0.3943, 0.73, 0.6691], ["N", 0.1747, 0.0979, 0.4352], ["N", 0.6928, 0.3929, 0.4227], ["Al", 0.8867, 0.3821, 0.8422], ["O", 0.3918, 0.8103, 0.8515], ["O", 0.4736, 0.783, 0.6069], ["N", 0.2739, 0.5269, 0.8572], ["O", 0.3778, 0.4106, 0.4375], ["O", 0.2044, 0.6423, 0.6458], ["N", 0.4867, 0.6185, 0.3218], ["Al", 0.2044, 0.275, 0.4578], ["O", 0.7403, 0.5689, 0.5554], ["Al", 0.457, 0.5567, 0.8437], ["Al", 0.0198, 0.9405, 0.6306], ["O", 0.1768, 0.3274, 0.7832], ["Al", 0.3337, 0.0696, 0.4377], ["Al", 0.8207, 0.2341, 0.5871], ["H", 0.2999, 0.0272, 0.1924], ["H", 0.7935, 0.574, 0.2837], ["H", 0.2107, 0.1987, 0.2152], ["H", 0.1413, 0.8939, 0.1906], ["H", 0.6445, 0.2529, 0.8783], ["H", 0.9709, 0.8495, 0.9201], ["H", 0.4345, 0.7846, 0.8785], ["H", 0.6418, 0.6269, 0.9115]]}, "definitions": "The barrier for holes is the channel's valence edge less the insulator's, and that for electrons is the insulator's conduction edge less the channel's. By our own rule, the glass's valence edge passes over one filled level for every 20 anions, which in oxides usually puts it 0.2 to 0.7 eV under the highest, and with nitrogen can put it further. Its conduction edge passes over up to as many empty levels that are spread over fewer than ten atoms.", "run_times": ["r²SCAN and HSE06 on the channel in our DFT code, 2 runs (3 to 12 atoms): 8 to 30 s each on 16 vCPUs (AMD EPYC, Intel Xeon).", "melt, quench and vibrations of the glass with PET-MAD, 6 runs (132 atoms): 2,852 to 2,933 s each on 4 vCPUs (AMD EPYC).", "r²SCAN relaxation of the glass in our DFT code, 6 runs (132 atoms): 133 to 817 s each on 16 vCPUs (AMD EPYC, Intel Xeon).", "levels of the glass in our DFT code, once with HSE06 and twice with dielectric-dependent PBE0, 6 runs (132 atoms): 118 to 254 s each on 16 vCPUs (AMD EPYC, Intel Xeon).", "melt and quench of the film with PET-MAD, 16 runs (163 atoms): 1,127 to 2,850 s each on 4 vCPUs (AMD EPYC, Intel Xeon).", "relaxation of the sheet on the film with PET-MAD and D3, 16 runs (199 atoms): 356 to 459 s each on 4 vCPUs (Intel Xeon).", "r²SCAN+rVV10 relaxation of the stack in our DFT code, 16 runs (199 atoms): 49 to 370 s each on 16 vCPUs (AMD EPYC, Intel Xeon)."]}